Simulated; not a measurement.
{"formula": "Cu2Si", "space_group": "Cmcm", "property": "optical response and colour of a metal", "method": {"name": "r²SCAN", "program": "dft", "known_error": "In our tests on 21 metals, its reflectance near 633 nm missed the measured one by 4 percentage points in the median, but by 19 to 28 in copper, TiN and AuAl₂, and in an earlier test by 38 in VN."}, "notes": ["The spectrum is that of independent particles, without local fields or spin–orbit coupling. The free electrons' damping isn't calculated, but taken as 0.1 eV. The transitions between bands are smeared by 0.1 eV, and their lifetimes, which would smooth peaks and dips, are left out.", "A reflectance is a flat surface's at normal incidence, and the colour is that of its mirror reflection in daylight. They and ε are means over polarisations. The film is free-standing and has that mean ε, and the sunlight is AM1.5G. The sphere is far smaller than the wavelength, and a value for a range is a mean over photon energy.", "r²SCAN puts the filled d bands of Cu too high, so any transitions from them begin too low, in a true metal by some tenths of an eV.", "The lowest plasmon is taken as the first energy at which ε₁ rises through zero with an ε₂ under 2, or under 5 if that zero is sharp. The strongest peak of energy loss can lie far higher. Over 8 eV ε₁ often grazes zero, so the plasmon can be many eV wide, and another zero could have counted. Its energy hasn't been tested against measurement."], "values": {"unscreened_plasma_energy_of_free_electrons_eV": 5.56, "least_unscreened_plasma_energy_over_polarisations_eV": 4.25, "polarisation_of_plasmon_and_onset": "along c", "lowest_plasmon_eV": 18.05, "interband_onset_eV": null, "reflectance_percent": {"450 nm": 62, "550 nm": 62, "633 nm": 63, "650 nm": 63}, "permittivity_at_633_nm": {"ε1": -7.4, "ε2": 23}, "interband_ε2": {"0.5 eV": 81, "0.75 eV": 66, "1 eV": 54, "1.25 eV": 46, "1.5 eV": 28, "2 eV": 22, "3 eV": 16, "5 eV": 6.8}, "plasmonic_quality_−ε1/ε2_at_633_nm": 0.33, "colour_CIELAB": {"L*": 83, "a*": 0, "b*": 0, "C*": 0}, "sunlight_absorbed_by_an_opaque_piece_percent": 32, "daylight_through_a_10_nm_film_percent": 19, "width_of_hyperbolic_range_eV": 0.0, "absorption_of_a_small_sphere_in_water_um2_per_um3": {"400 to 700 nm": 12, "700 to 1350 nm": 3.5}, "mean_interband_ε2_from_800_to_2500_nm": 54}, "structure": {"cell": {"a": 7.495, "b": 4.34, "c": 4.389}, "sites": [["Cu", "8g", 0.1659, 0.1825, 0.25], ["Si", "4c", 0, 0.68, 0.25]], "relaxed_in": "r²SCAN", "starting_structure": "a calculated one from the Alexandria database"}, "ground_state": {"method": "r²SCAN", "program": "dft", "energy_above_hull_meV_per_atom": 89, "magnetic_order": "none"}, "notes_on_the_results": {"notes": ["The free electrons' plasma energy is 5.56 eV (4.4 along a, 4.3 along b and 7.4 along c). The plasmon is given for light polarised along c, where the crystal conducts best. With the transitions between bands, the lowest plasmon lies at 18.05 eV, where that polarisation's ε₁ rises through zero and ε₂, with the free electrons' part, is 0.61.", "For light polarised along c, the ε₂ of the transitions between bands is already over 1 at 0.3 eV, the lowest energy that is looked at, so no onset is given. A clear window, in which it stays under 1 just above the plasmon, is looked for only where the plasmon lies under 5 eV.", "At 633 nm, by axis, ε is 2.5 + 17i along a, −3.8 + 33i along b and −21 + 19i along c. Depending on the polarisation, it reflects 48% along a, 63% along b and 77% along c, a contrast of 29 points.", "The absorption of a small sphere of it in water has no strong, clear peak between 0.5 and 5 eV, but rises to 75 μm² per μm³ by 5 eV. The sphere's plasmon needs ε₁ near −3.5 and a small ε₂.", "From 1.85 eV to 3.13 eV, ε₁ is negative for one polarisation and positive for another, and that is the widest of several such stretches. But to count as hyperbolic it has to be larger in size than ε₂ in both, and no such range is 0.05 eV wide. Within that stretch it comes nearest at 2.12 eV, where ε is 4.0 + 18i along a, −4.8 + 31i along b and −18 + 18i along c."]}, "run_times": {"this_property": ["r²SCAN single point with independent-particle optics (6 atoms, 900 k-points, 225-point k-mesh for the optics, 67 bands, k·p interpolation between the k-points): 74 s on 4 vCPUs (Intel Xeon)."]}}